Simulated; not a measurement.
{"film": "amorphous In–Ga oxide (In:Ga = 1:5)", "defect": "one added H", "method": "Plane-wave PAW DFT in VASP 6.6.1, with the potentials In_d, Ga_d_GW, Zn, O and H, at 450 eV, in a periodic amorphous cell of about 72 metal atoms, made self-consistent at the one k-point (¼, ¼, ¼). Each run begins with a rough one in PBEsol, which in a charged cell gives a BRMIX warning, as it starts from neutral atoms. Every run is a single point at a structure that r²SCAN relaxed in our DFT code, in a cell that a learned potential had quenched. A defect's structure is a minimum from a search about one site. It needn't be the lowest there, nor its charge the stable one. The cell has one defect for about 100 O, and a uniform background cancels any charge. Its O are matched to the perfect film's by the least movement, which also names any vacant site, and a distance from the defect is from the nearest of that site and its H. r²SCAN and LAK are meta-GGAs, and HSE06 is a screened hybrid. A quadrupole coupling, as NMR sees it, is C_Q = eQV_zz/h, where V_zz is the largest principal value in size of the electric field gradient at the nucleus, with the atoms at rest and no spin. η is that tensor's asymmetry, from 0 to 1, and near 1 the sign of C_Q means little. Q is 2.85783 for ²H, −25.58 for ¹⁷O, 772 for ¹¹⁵In, 107 for ⁷¹Ga and 122 for ⁶⁷Zn, in mb (Pyykkö, Mol. Phys. 116, 1328, 2018), the last good to 8%. The cores are frozen, so their polarisation is left out. The atoms described are any H, any hydroxyl's O, the nearest metal to any H on metal and, where electrons are trapped, the nearby metal or pair of metals whose spheres gain most s electrons in r²SCAN. Beside an H, those must also match the metals that hold the electrons in our DFT code. If that leaves no O or no metal, the most changed one is added, which is that within 4 Å whose 1s level the defect moves most, up or down. In, Ga and Zn count as bonded to O within 2.65, 2.35 and 2.5 Å, and to H within 2.45, 2.2 and 2.25, and H to O within 1.3.", "film's_making": "The film is modelled by 8 cubic, periodic and stoichiometric cells of 180 atoms, with no surface and no hydrogen of their own. A learned potential cooled each from a melt, at 10 K/ps from 1,900 to 700 K, at no pressure. r²SCAN relaxed the cells to zero pressure, though a cube keeps a shear stress of about 1 GPa, and aged them: it put a vacancy (neutral, and +2) or a proton at each O, or a hydride beside each metal atom, relaxed, undid that and relaxed again, and kept any form that was over 0.04 eV lower with no O–O or metal–metal bond. A wider search can still find lower ones. A sputtered or ALD film isn't made so, and its structure may differ.", "known_errors": "Against PySCF's r²SCAN with all electrons in 11 small molecules, the gradients at In, Ga and Zn were on average 10 to 12% too small with the usual potentials, and 2 to 4% with semicore ones, which free the next s and p shells. With either they were about 4% too small at O, and 3% too large at H. In four cells of amorphous InGaZnO₄, semicore potentials raised In's by 10%, Ga's by 9% and Zn's by 4%. No value here is corrected for that. In five defects' cells with the usual potentials, a cutoff of 600 eV or four k-points moved an element's in r²SCAN by under 1% on average. No larger cell was tried, and no second code has repeated a film.", "lab_check": "Against seven measured couplings of Zn, Ga and O in crystalline oxides and hydroxides, r²SCAN's median miss was 20%, which misses our bar of 15%, LAK's 20% and HSE06's 18%. r²SCAN's were 20 to 26% too small at three Ga, 43% at the one Zn, and up to 17% too large at three O. With semicore potentials, which we tried afterwards, its median miss was 18%. We found none at In or H, or in a film.", "series": "Quadrupole couplings: added H atoms in amorphous In–Ga oxide (In:Ga = 1:5)", "cell": {"name": "cell 6, site 141", "atoms_with_no_defect": "In12 Ga60 O108", "side_Å": 13.13, "film's_density_g/cm³": 5.5}, "charge": "+1", "hydrogen_is": "a hydroxyl", "atoms_within_4_Å_of_the_defect_or_described_below,_by_their_numbers_in_this_cell,_xyz_in_Å": "H 180: 0.00 0.00 0.00; O 122: 0.80 0.16 0.61; O 75: -1.14 -0.19 -1.08; Ga 34: 2.05 -1.11 -0.02; Ga 37: 0.97 1.98 1.10; Ga 55: -1.73 1.68 -1.03; O 101: 1.35 -1.58 -1.65; O 92: -0.43 2.68 0.12; O 158: -2.65 0.89 0.55; Ga 67: -2.82 -0.90 -0.27; Ga 71: -1.19 -0.37 -2.97; O 131: -0.56 -3.14 1.21; O 137: 3.54 0.01 -0.32; O 86: 2.47 -2.28 1.32; O 108: 2.62 2.51 0.32; O 91: 2.20 1.12 -2.70; O 85: -0.76 2.67 -2.45; Ga 58: 3.14 1.61 -1.24; O 73: -2.51 -2.66 -1.10; O 153: 0.94 2.33 2.89; O 138: -2.62 0.75 -2.85; O 146: 0.19 0.30 -3.93", "nuclei": [{"nucleus": "²H of atom 180", "is": "a hydroxyl's H", "neighbours_(and_how_many_O_each_metal_has)": "nearest O at 1.018 and 1.58 Å; its O has Ga at 1.89 Å (4 O), Ga at 1.90 Å (4 O)", "C_Q_MHz": {"r²SCAN": 0.157, "LAK": 0.154, "HSE06": 0.156}, "η": {"r²SCAN": 0.17, "LAK": 0.18, "HSE06": 0.17}}, {"nucleus": "¹⁷O of atom 122", "is": "a hydroxyl's O", "neighbours_(and_how_many_O_each_metal_has)": "Ga at 1.89 Å (4 O), Ga at 1.90 Å (4 O); H at 1.018 Å", "from_the_defect_Å": 1.02, "in_the_perfect_film": "Ga at 1.78 Å (4 O), Ga at 1.78 Å (4 O)", "moved_from_there_Å": 0.42, "in_the_perfect_film_in_r²SCAN": {"C_Q_MHz": -5.76, "η": 0.6}, "C_Q_MHz": {"r²SCAN": 6.47, "LAK": 6.2, "HSE06": 6.64}, "η": {"r²SCAN": 0.31, "LAK": 0.4, "HSE06": 0.29}}, {"nucleus": "⁷¹Ga of atom 37", "is": "the most changed metal within 4 Å", "neighbours": "O at 1.82, 1.85, 1.90 and 1.90 Å; nearest metal Ga at 3.11 Å", "from_the_defect_Å": 2.47, "in_the_perfect_film": "O at 1.78, 1.84, 1.87 and 1.94 Å; nearest metal Ga at 3.20 Å", "moved_from_there_Å": 0.13, "in_the_perfect_film_in_r²SCAN": {"C_Q_MHz": -17.2, "η": 0.91}, "C_Q_MHz": {"r²SCAN": -15.1, "LAK": -15.2, "HSE06": -15.7}, "η": {"r²SCAN": 0.84, "LAK": 0.84, "HSE06": 0.83}}], "other_atoms_within_4_Å": {"columns": "the atom (and its neighbours), its distance from the defect in Å, C_Q in MHz in the perfect film in r²SCAN, the same here in r²SCAN, LAK and HSE06, and η here in r²SCAN", "rows": ["O 75 (Ga3) 1.59 4.82 2.87 2.76 2.92 0.22", "Ga 34 (4 O) 2.33 21.2 -15.9 -16.2 -16.8 0.53", "Ga 55 (6 O, was 5 O) 2.62 14.6 15.1 15.3 15.6 0.77", "O 101 (InGa2) 2.65 5.37 -4.90 -4.66 -5.02 0.98", "O 92 (Ga3) 2.71 5.63 5.88 5.53 6.07 0.28", "O 158 (Ga3) 2.85 5.38 5.49 5.12 5.69 0.65", "Ga 67 (5 O) 2.97 -11.4 -5.8 -5.7 -6.0 0.57", "Ga 71 (4 O) 3.22 -19.9 -19.7 -19.6 -20.6 0.42", "O 131 (InGa2) 3.41 4.28 4.13 3.85 4.27 0.88", "O 137 (Ga3) 3.56 5.46 5.62 5.26 5.77 0.08", "O 86 (In2Ga) 3.61 4.80 4.99 -4.71 5.23 0.98", "O 108 (Ga3) 3.64 6.08 6.12 5.75 6.29 0.25", "O 91 (InGa2) 3.66 5.20 5.33 5.03 5.52 0.46", "O 85 (Ga3) 3.70 5.53 5.76 5.52 5.91 0.52", "Ga 58 (4 O) 3.74 22.5 23.7 23.6 24.5 0.46", "O 73 (InGa2) 3.82 4.76 5.00 4.61 5.23 0.53", "O 153 (InGa2) 3.83 5.14 5.10 4.72 5.29 0.69", "O 138 (Ga3, was Ga2) 3.94 5.05 5.57 5.29 5.74 0.22", "O 146 (InGa2) 3.95 4.64 4.62 4.34 4.78 0.28"]}, "run_times": ["r²SCAN ground state, with core levels and field gradients, in VASP, 2 runs (180 to 181 atoms): 748 to 804 s each on 16 vCPUs (Intel Xeon).", "LAK ground state, with core levels and field gradients, in VASP (181 atoms): 603 s on 16 vCPUs (Intel Xeon).", "HSE06 ground state, with core levels and field gradients, in VASP (181 atoms): 3,310 s on 16 vCPUs (Intel Xeon)."]}